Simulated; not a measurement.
{"formula": "Ca6Zn2In", "space_group": "Immm", "property": "plasma frequency and Fermi velocity", "method": {"name": "r²SCAN", "program": "The DFT code and BoltzTraP2 26.3.1", "known_error": "In our tests on 28 metals, its plasma frequencies missed the measured ones by 13% in the median and were mostly too high, most of all in the magnets Fe and FeSn, at 1.7 and 2.6 times the measured."}, "notes": ["BoltzTraP2 interpolated the bands from 3187 irreducible k-points. The sums over the Fermi surface are at 300 K, without spin–orbit coupling. The plasma frequency is Drude's, unscreened. All electrons are taken to have one mean free path λ, which isn't calculated. Correlations that make electrons heavier are left out.", "These are the figures of the magnetic order that is given, and can change much with that order.", "The remaining notes are on the crystal's structure and ground state.", "r²SCAN can give a metal moments that are too large, or that the real one lacks, and can choose the wrong order."], "caution": "The crystal's structure or ground state is in some doubt; see the notes after the results.", "structure": {"cell": {"a": 9.973, "b": 10.333, "c": 10.984}, "sites": [["Ca", "8l", 0, 0.312, 0.2483], ["Ca", "8m", 0.1916, 0, 0.1647], ["Ca", "8n", 0.2824, 0.3198, 0], ["Zn", "4g", 0, 0.176, 0], ["Zn", "4i", 0, 0, 0.3829], ["In", "2b", 0, 0.5, 0.5], ["In", "2d", 0.5, 0, 0.5]], "relaxed_in": "r²SCAN", "starting_structure": "a calculated one from the Alexandria database"}, "values": {"plasma_frequency_eV": 2.39, "rms_fermi_velocity_1e5_m_per_s": 3.36, "resistivity_times_mean_free_path_1e-16_ohm_m2": 31.4, "lowest_plasma_frequency_eV": 1.87, "highest_plasma_frequency_eV": 2.78, "resistivity_times_mean_free_path_along_best_axis_1e-16_ohm_m2": 24.6, "resistivity_times_mean_free_path_along_worst_axis_1e-16_ohm_m2": 46.2, "spin_polarisation_of_current_percent": 17}, "ground_state": {"method": "r²SCAN", "program": "dft", "energy_above_hull_meV_per_atom": 18, "magnetic_order": "ferromagnetic", "kind_of_order_is_decided_in_this_method": false}, "notes_on_the_results": {"notes": ["The plasma frequency is 2.78 eV along c, 2.42 along a and 1.87 along b, with a root mean square of 2.39.", "The resistivity times λ is 24.6 × 10⁻¹⁶ Ω m² along c, 29.9 along a and 46.2 along b, with a harmonic mean of 31.4.", "The mean plasma frequency is 1.83 eV for the majority spin and 1.53 eV for the minority spin, which add in squares. In these sums the two spins have 0.30 and 0.31 states per eV and atom, with root-mean-square velocities of 3.65 and 3.04 × 10⁵ m/s. With one relaxation time, the current's spin polarisation is 17%, in favour of the majority spin.", "The remaining notes are on the crystal's structure and ground state.", "The magnetic order is undecided, since no order with opposed spins was tried."]}, "run_times": {"this_property": ["r²SCAN single point with band energies, 15 runs (18 atoms, 192 k-points, spin-polarised): from 77 s (bands at 27 k-points) to 4.5 min (bands at 320 k-points) on 16 vCPUs (AMD EPYC), summing to 49 min.", "BoltzTraP2, band interpolation and Boltzmann transport, 5 runs (18 atoms): from 3 s (21 bands, 27 irreducible k-points) to 12 s (23 bands, 1,166 irreducible k-points) on 4 vCPUs (AMD EPYC), summing to 28 s.", "BoltzTraP2, band interpolation and Boltzmann transport (18 atoms, 23 bands, 3,187 irreducible k-points): 35 s on 32 vCPUs (AMD EPYC).", "Together these used 14 vCPU-hours."]}}